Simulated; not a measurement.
{"formula": "ScNb3Sn2C2", "space_group": "P3m1", "property": "Mössbauer parameters", "of": {"nucleus": "119Sn"}, "method": {"name": "r²SCAN", "program": "dft", "known_error": "In our tests its isomer shifts missed 27 measured ones by 0.12 mm/s on average, and its splittings were typically a quarter off, and too large for tin(II)."}, "notes": ["The parameters are for atoms at rest. Velocities are for the γ ray of 23.87 keV. The splitting has the sign of eQVzz, for the excited level's tabulated quadrupole moment Q of −132 mb (Stone, IAEA, INDC(NDS)-0833, 2021). A site's number counts its element's sites in the structure's order.", "The isomer shift is against CaSnO₃ or SnO₂, from the density at the nucleus by a straight line that is fitted to the measured shifts of 27 sites. How well it ranks similar crystals hasn't been tested.", "Spin–orbit coupling is left out, which can move the gradients at and beside Sn. In our tests it moved some heavy elements' by next to nothing, and Bi's in Bi₂Se₃ by over half."], "structure": {"cell": {"a": 3.263, "c": 14.106}, "sites": [["Sc", "1a", 0, 0, 0], ["Nb", "1a", 0, 0, 0.3391], ["Nb", "1b", "1/3", "2/3", 0.501], ["Nb", "1b", "1/3", "2/3", 0.8285], ["Sn", "1a", 0, 0, 0.6647], ["Sn", "1b", "1/3", "2/3", 0.1746], ["C", "1c", "2/3", "1/3", 0.4198], ["C", "1c", "2/3", "1/3", 0.9108]], "relaxed_in": "r²SCAN", "starting_structure": "a calculated one from the Open Quantum Materials Database"}, "values": {"sites": {"Sn1": {"isomer_shift_mm_per_s": 1.98, "quadrupole_splitting_mm_per_s": 2.21, "Vzz_1e21_V_per_m2": -26.6, "asymmetry": 0, "Vzz_axis": "along c"}, "Sn2": {"isomer_shift_mm_per_s": 2.07, "quadrupole_splitting_mm_per_s": 2.43, "Vzz_1e21_V_per_m2": -29.3, "asymmetry": 0, "Vzz_axis": "along c"}}, "mean_isomer_shift_mm_per_s": 2.02}, "ground_state": {"method": "r²SCAN", "program": "dft", "energy_above_hull_meV_per_atom": 15, "magnetic_order": "none"}, "notes_on_the_results": {"notes": ["By Löwdin's projections, Sn1's valence shell holds 1.37 s and 2.77 p electrons, of which the p orbital along the axis of Vzz holds 1.15 electrons, and the two across it 0.81 each on average; Sn2's valence shell holds 1.43 s and 2.85 p electrons, of which the p orbital along the axis of Vzz holds 1.22 electrons, and the two across it 0.82 each on average. These counts move charge from anions to cations, so they compare only between sites with like neighbours, and to about 0.03 electron. In our tests such counts followed large changes of a gradient, but not always those of about 10%. In a few test crystals an s electron was worth about +3.6 mm/s of shift, and a p electron −0.4."]}, "run_times": {"this_property": ["r²SCAN single point with electric field gradients, 2 runs (8 atoms): 20 s (1,815 k-points) and 39 s (3,528 k-points) on 16 vCPUs (Intel Xeon).", "r²SCAN single point (8 atoms, 900 k-points): 40 s on 4 vCPUs (Intel Xeon).", "Together these used 18 vCPU-minutes."]}}